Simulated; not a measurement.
{"formula": "AgSbTe2", "space_group": "R-3m", "property": "Seebeck coefficient against doping and temperature", "of": {"carriers": "holes"}, "method": {"name": "Boltzmann equation at a constant relaxation time, on r²SCAN's bands with spin–orbit coupling and without rVV10", "program": "The DFT code and BoltzTraP2 26.3.1", "known_error": "In our tests on six undoped semimetals at 300 K, it had the wrong sign in four, and missed the measured coefficients by 9 to 177 μV/K. In later tests with the DFT code on ScAs and WSi₂, whose bands overlap by over 1 eV, it had the right signs, and missed their small coefficients by up to 7 μV/K. Our only test on a doped crystal whose bands overlap by over 0.1 eV in r²SCAN was Cu₃SbSe₄, which is really a semiconductor, and there it missed measured coefficients by up to 340 μV/K."}, "notes": ["BoltzTraP2 interpolated the bands from 809 k-points that symmetry leaves distinct, and misses further points near the edges by about 2 meV.", "Each mass is that of one parabolic band with as many holes and the same conductivity or Seebeck coefficient. Those are of the holes alone, and count the undoped crystal's own among them.", "The values without an axis are for grains of all orientations side by side.", "While one sign of carrier conducts, the coefficient depends on how the relaxation time changes with energy, and not on its length. The second set of values has scattering in proportion to the density of states, which in doped crystals missed measurements by more, nearly always falling short, and sometimes had the wrong sign. Among undoped semimetals it had the measured sign in CoSi, NbP, NbAs, TaAs and ScAs, but on r²SCAN's bands not in Fe₂VAl.", "Doping only moves the Fermi level in the static crystal's bands, which is crude at 10²¹ per cm³. Phonon drag and polarons are left out, and whether the crystal can be so doped or so heated isn't calculated.", "The remaining notes are on the crystal's structure and ground state.", "r²SCAN+rVV10 puts Cu's and Ag's filled d levels too high, so such a compound's gap is typically 0.6 to 1.1 eV too narrow, and can close."], "caution": "Some of these results are doubtful; see the notes after them.", "values": {"net_doping_per_cm3": [1e+18, 1e+19, 1e+20, 1e+21], "seebeck_coefficient_microvolt_per_K": {"300 K": [21, 21, 23, 21], "600 K": [23, 24, 27, 35], "900 K": [16, 17, 21, 40]}, "seebeck_coefficient_with_scattering_by_density_of_states_microvolt_per_K": {"300 K": [-12, -12, -6, 22], "600 K": [-27, -26, -21, 23], "900 K": [-30, -29, -26, 14]}, "seebeck_coefficient_by_axis_microvolt_per_K": {"a": {"300 K": [25, 25, 26, 24], "600 K": [30, 30, 33, 39], "900 K": [24, 24, 28, 45]}, "c": {"300 K": [13, 13, 15, 16], "600 K": [11, 11, 14, 27], "900 K": [2, 2, 6, 28]}}, "conductivity_over_relaxation_time_1e18_per_ohm_m_s": {"300 K": [150, 150, 150, 200], "600 K": [160, 160, 160, 200], "900 K": [170, 170, 180, 210]}, "conductivity_over_relaxation_time_by_axis_1e18_per_ohm_m_s": {"a": {"300 K": [150, 150, 150, 210], "600 K": [160, 160, 160, 210], "900 K": [170, 170, 180, 210]}, "c": {"300 K": [150, 150, 150, 190], "600 K": [160, 160, 160, 190], "900 K": [170, 170, 170, 190]}}, "undoped_seebeck_coefficient_microvolt_per_K": {"300 K": 21, "600 K": 23, "900 K": 16}, "undoped_seebeck_coefficient_with_scattering_by_density_of_states_microvolt_per_K": {"300 K": -13, "600 K": -27, "900 K": -30}, "undoped_seebeck_coefficient_by_axis_microvolt_per_K": {"a": {"300 K": 25, "600 K": 30, "900 K": 24}, "c": {"300 K": 13, "600 K": 11, "900 K": 2}}, "undoped_conductivity_over_relaxation_time_1e18_per_ohm_m_s": {"300 K": 150, "600 K": 160, "900 K": 170}, "undoped_conductivity_over_relaxation_time_by_axis_1e18_per_ohm_m_s": {"a": {"300 K": 150, "600 K": 160, "900 K": 170}, "c": {"300 K": 150, "600 K": 160, "900 K": 170}}, "undoped_carriers_of_each_sign_per_cm3": {"300 K": 5e+20, "600 K": 5.6e+20, "900 K": 6.4e+20}, "fermi_level_below_the_valence_band_top_eV": {"300 K": [0.16, 0.16, 0.17, 0.26], "600 K": [0.15, 0.15, 0.16, 0.26], "900 K": [0.14, 0.14, 0.15, 0.25]}, "conductivity_mass_in_electron_masses": {"300 K": [0.2, 0.2, 0.2, 0.22], "600 K": [0.21, 0.21, 0.21, 0.23], "900 K": [0.23, 0.23, 0.23, 0.24]}, "seebeck_mass_in_electron_masses": {"300 K": [1.9, 1.9, 1.9, 1.7], "600 K": [1.7, 1.7, 1.7, 1.5], "900 K": [1.6, 1.6, 1.6, 1.4]}, "highest_power_factor_over_relaxation_time_1e10_W_per_m_K2_s": {"300 K": 10, "600 K": 25, "900 K": 32}, "doping_at_that_power_factor_per_cm3": {"300 K": 6e+20, "600 K": 1e+21, "900 K": 1e+21}, "seebeck_coefficient_at_that_power_factor_microvolt_per_K": {"300 K": 24, "600 K": 35, "900 K": 40}, "overlap_of_these_bands_eV": 0.45}, "structure": {"cell": {"a": 4.314, "c": 20.698}, "sites": [["Ag", "3a", 0, 0, 0], ["Sb", "3b", 0, 0, 0.5], ["Te", "6c", 0, 0, 0.2541]], "relaxed_in": "r²SCAN+rVV10", "starting_structure": "a calculated one from the Materials Project"}, "ground_state": {"method": "r²SCAN+rVV10", "program": "dft", "energy_above_hull_meV_per_atom": 11, "magnetic_order": "none"}, "notes_on_the_results": {"notes": ["The undoped crystal's own electrons and holes change the coefficient by 10 μV/K or more up to 10²¹ per cm³ at 300 K, up to 10²¹ at 600 K and up to 10²¹ at 900 K, and the second set's often at heavier doping and lower temperature too. Those values hang on the overlap, and on giving electrons and holes the same relaxation time. r²SCAN can close a real gap. HSE06 gives these bands no gap.", "The bands have an overlap of 0.45 eV, against an overlap of 0.44 eV without spin–orbit coupling. A narrow gap or an overlap can change much with the method, and these results with it.", "Within 0.3 eV of their top, the valence bands have maxima at a point near k = (0.2, 0.2, 0) (6 valleys) and at a point near k = (0.11, 0, 1.18) (6 valleys, 0.10 eV lower). Here k is in the reciprocal axes of the conventional cell. Valleys with a barrier of under 15 meV between them count as one.", "If the real crystal has a gap, even HSE06 may leave it too narrow or closed, since the structure was relaxed without one, which can move the bonds that set it.", "The undoped values hang on the overlap, and the coefficient above all on the assumption that electrons and holes have the same relaxation time. At 300, 600 and 900 K the two sets disagree even in its sign, so the bands alone don't settle it.", "The highest power factor is sought among the dopings of 10¹⁷ to 10²¹ per cm³ that give the coefficient the carriers' own sign, and leave the Fermi level within 0.5 eV of the overlap. At 600 and 900 K it is still rising at one of those limits. At 300, 600 and 900 K its coefficient is under 100 μV/K in size, so the carriers' own conduction of heat would leave a poor thermoelectric."]}, "run_times": {"this_property": ["r²SCAN single point, 2 runs (4 atoms): 5 s (108 k-points) and 16 s (2,048 k-points) on 4 vCPUs (AMD EPYC).", "r²SCAN single point with band energies, 3 runs (4 atoms, 500 k-points): from 8 s (bands at 37 k-points) to 13 s (bands at 213 k-points) on 4 vCPUs (AMD EPYC), summing to 29 s.", "r²SCAN single point with band energies (4 atoms, 500 k-points, bands at 664 k-points): 10 s on 16 vCPUs (AMD EPYC).", "r²SCAN+SOC single point with band energies, 4 runs (4 atoms, 500 k-points): from 9 s (bands at 48 k-points) to 22 s (bands at 262 k-points) on 16 vCPUs (AMD EPYC), summing to 68 s.", "BoltzTraP2, band interpolation and Boltzmann transport (4 atoms, 6 bands, 809 irreducible k-points): 29 s on 4 vCPUs (AMD EPYC).", "BoltzTraP2, band interpolation and search for valleys (4 atoms, 6 bands, 809 irreducible k-points): 25 s on 4 vCPUs (AMD EPYC).", "Together these used 28 vCPU-minutes."]}}